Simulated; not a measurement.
{"formula": "Rb3LaBi2S6", "space_group": "C2/m", "property": "refractive index and optical absorption", "method": {"name": "r²SCAN+rVV10 by independent particles, moved to HSE06's gap, without excitons, local fields, phonons or spin–orbit coupling", "program": "dft", "known_error": "In our tests on 54 crystals with direct gaps over 1.2 eV, it missed the refractive index measured below the gap by 3% on average, while Abbe numbers were about a quarter too high, and absorption near the edge was often only half the measured."}, "notes": ["If p, d or f levels of Bi form a band edge, spin–orbit coupling mixes them, which can brighten a weak or forbidden transition, though not one that parity forbids. r²SCAN+rVV10 misplaces the f levels of La, so the transitions from or to them are unreliable.", "The onsets share the error of HSE06's gap. In our tests on 56 compounds of Tl, Pb or Bi, HSE06 without spin–orbit coupling missed the measured gap by 0.5 eV on average, and was usually too wide.", "Coordinates of k are in the reciprocal axes of the conventional cell.", "The remaining notes are on the crystal's structure and ground state.", "Without spin–orbit coupling, the gap in r²SCAN+rVV10 of a compound of Pb, Bi or Po can be far wider than the real one, as it is in PbTe and Bi₂Te₃.", "With spin–orbit coupling a gap in r²SCAN+rVV10 is usually too narrow, so it needn't be nearer the real one than the gap without."], "caution": "Some of these results are doubtful; see the notes after them.", "values": {"refractive_index_at_long_wavelengths": 2.5, "electronic_permittivity": 6.25, "refractive_index_at_589_nm": 2.71, "refractive_index_at_589_nm_by_polarisation": {"perpendicular to the ab plane": 2.53, "along a": 2.79, "along b": 2.79}, "birefringence_at_long_wavelengths": 0.195, "birefringence_at_589_nm": 0.267, "abbe_number": 9.2, "onset_of_direct_absorption_at_1_per_μm_eV": 3.33, "onset_above_band_gap_eV": 0.4, "onset_of_direct_absorption_at_10_per_μm_eV": 3.4, "direct_absorption_at_589_nm_per_μm": 0, "efficiency_of_an_ideal_solar_cell_0.5_μm_thick_by_direct_absorption_percent": 2.1}, "structure": {"cell": {"a": 7.254, "b": 12.572, "c": 8.007, "beta": 107.61}, "sites": [["Rb", "2a", 0, 0, 0], ["Rb", "4g", 0, 0.333, 0], ["La", "2d", 0, 0.5, 0.5], ["Bi", "4h", 0, 0.1666, 0.5], ["S", "4i", 0.2289, 0, 0.7024], ["S", "8j", 0.2366, 0.3307, 0.7023]], "relaxed_in": "r²SCAN+rVV10", "starting_structure": "a calculated one from the Alexandria database"}, "ground_state": {"method": "r²SCAN+rVV10", "program": "dft", "energy_above_hull_meV_per_atom": 0, "magnetic_order": "none"}, "notes_on_the_results": {"notes": ["Every transition is moved up by 0.36 eV, which makes the least direct gap 2.93 eV, as in HSE06. That is also its band gap.", "The transition across r²SCAN+rVV10's least direct gap, at the zone-boundary point k = (0, 0, 0.5), is forbidden or nearly so: its Kane energy 2|p|²/m is under 0.01 eV. The first transition at that point whose mean Kane energy is 1 eV or more lies 0.90 eV higher.", "Direct absorption that is under 1 per μm, but can still matter in a thick piece, begins at the least direct gap of 2.93 eV.", "The polarisations' onsets lie close together: their spread, from where one reaches 1 per μm to where all do, is 0.02 eV.", "Up to 10 eV, the mean ε₂, smoothed by 0.1 eV, has peaks of 16 at 4.3 eV, 13 at 4.8 eV and 6.3 at 7.4 eV.", "Sunlight (AM1.5G) offers 2.3 mA/cm² above the band gap of 2.93 eV, of which a film 500 nm thick on a mirror, with no reflection at its front, absorbs 0.9. With only the radiative loss of a perfect absorber with that gap, a film's efficiency would be 2.1%.", "Spin–orbit coupling, which is left out, narrows the least direct gap by 0.62 eV, and may move the onsets by as much. The Abbe number would be lower, with the edge so near to blue light. A solar cell's efficiency could be far from this one."]}, "run_times": {"this_property": ["HSE06 single point with band energies (12 atoms, 30 k-points, bands at 6 k-points): 26 s on 16 vCPUs (Intel Xeon).", "r²SCAN+rVV10 single point with independent-particle optics (12 atoms, 48 k-points, 126 bands, k·p interpolation between the k-points): 1.8 min on 4 vCPUs (Intel Xeon).", "r²SCAN+rVV10 single point with independent-particle optics (12 atoms, 48 k-points, 1 k-point for the optics, 39 empty bands): 50 s on 4 vCPUs (Intel Xeon).", "Together these used 17 vCPU-minutes."]}}